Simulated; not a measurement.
{"formula": "GeAsP", "space_group": "P2_1", "property": "dielectric response", "method": {"name": "r²SCAN perturbation theory for the field, and r²SCAN+rVV10 finite displacements for the vibrations, at 0 K", "program": "dft", "known_error": "In our tests against measurements, in r²SCAN, electronic permittivities of main-group and closed-shell compounds were typically 4% too high (65 crystals), and static ones under 20 were 4% off (85, mostly measured at room temperature)."}, "notes": ["In our tests on crystals that have gaps under 1.5 eV and no Pb or Bi, the electronic permittivity was up to 40% off.", "The indices and the reflectance, at normal incidence, hold well below the gap and above the vibrations, and the polarisability is by Clausius and Mossotti's relation. A single permittivity is a mean over directions, and the single index and the reflectance follow from the mean electronic permittivity. The principal indices are listed lowest first, and the birefringence is their spread.", "Tensors have x along a and y in the plane of a and b, and a Born tensor is that of the atom at its site's listed position, with a row for each direction of the field.", "The listed frequencies are harmonic, at Γ and transverse, with each degenerate set given once. Stability away from Γ wasn't calculated.", "The static permittivity is for a cell that keeps its shape, so it leaves out any part from a piezoelectric strain."], "caution": "The crystal's structure or ground state is in some doubt; see the notes after the results.", "values": {"static_permittivity": 12.8, "electronic_permittivity": 12.1, "ionic_permittivity": 0.71, "refractive_index": 3.48, "principal_refractive_indices": [3.316, 3.549, 3.558], "birefringence": 0.241, "reflectance_below_the_gap": 0.306, "electronic_polarisability_Å3_per_formula_unit": 12.7, "static_permittivity_tensor": [[13.5, 0, -0.2], [0, 13.6, 0], [-0.2, 0, 11.2]], "electronic_permittivity_tensor": [[12.6, 0, -0.2], [0, 12.7, 0], [-0.2, 0, 11.0]], "born_charges_e": [{"site": "Ge", "mean": 1.4, "tensor": [[1.75, 0.22, 0.01], [-0.25, 1.76, 0.11], [0.02, 0.08, 0.7]]}, {"site": "As", "mean": -0.39, "tensor": [[-0.54, 0.03, -0.04], [-0.01, -0.61, 0.05], [0.07, 0.1, -0.03]]}, {"site": "P", "mean": -1.01, "tensor": [[-1.21, 0, 0.03], [-0.01, -1.15, 0.05], [-0.09, -0.16, -0.67]]}], "infrared_active_frequencies_cm-1": [96, 120, 121, 162, 171, 216, 227, 258, 258, 279, 316, 343, 356, 371, 373], "permittivity_that_each_adds": [0.01, 0.04, 0.05, 0.05, 0.08, 0.04, 0.06, 0.09, 0.01, 0.0, 0.03, 0.1, 0.03, 0.06, 0.04], "other_optical_frequencies_cm-1": [], "highest_polar_longitudinal_frequency_cm-1": 375}, "structure": {"cell": {"a": 5.103, "b": 5.104, "c": 5.177, "beta": 89.97}, "sites": [["Ge", "2a", 0.2452, 0, 0.0001], ["As", "2a", 0.4068, 0.6559, 0.2918], ["P", "2a", 0.0837, 0.3329, 0.2686]], "relaxed_in": "r²SCAN+rVV10", "starting_structure": "a calculated one from the Alexandria database"}, "ground_state": {"method": "r²SCAN+rVV10", "program": "dft", "energy_above_hull_meV_per_atom": 23, "magnetic_order": "none"}, "notes_on_the_results": {"notes": ["Light that passes straight through the layers has indices of 3.547 and 3.558, which differ by 0.011.", "For a field straight across the layers the static permittivity is 11.2. Of the 0.71 that the ions add to the mean permittivity, 0.10 comes from the vibration at 343 cm⁻¹ (kinetic energy 80% P and 20% Ge), 0.09 from that at 258 cm⁻¹ (54% Ge and 45% As) and 0.08 from that at 171 cm⁻¹ (50% As, 27% P and 24% Ge). The polar vibrations' mean frequency, weighted by what each adds and taken over inverse squares, is 203 cm⁻¹.", "The lowest optical vibration's kinetic energy is 60% Ge, 30% As and 10% P, and the highest one's 72% P, 15% Ge and 13% As.", "The remaining notes are on the crystal's structure and ground state.", "At its size, the gap in r²SCAN+rVV10 is typically 20 to 40% too narrow, by our tests, and can be under half the real one."]}, "run_times": {"this_property": ["r²SCAN+rVV10 finite-difference Γ-point phonons with their ground state (6 atoms, 108 k-points): 44 s on 16 vCPUs (AMD EPYC).", "r²SCAN DFPT permittivity and Born charges with their ground state (6 atoms, 108 k-points, 400-point k-mesh for the density and further k-points of its own for the field's response): 38 s on 16 vCPUs (AMD EPYC).", "Together these used 22 vCPU-minutes."]}}